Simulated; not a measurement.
{"formula": "CaLaIn2", "space_group": "P4/mmm", "property": "orbital make-up of the electronic states", "method": {"name": "r²SCAN, with Löwdin's projections of the states", "program": "our DFT code", "known_error": "In our tests on 61 crystals, our DFT code and VASP agreed within 0.05 eV on a centre and 1 point on a share nine times in ten, but another choice of orbitals often changes a share by 10 to 60% of itself, and typically moves a centre by 0.1 eV, or by 0.3 for an early metal's d and 0.7 for a metal's p."}, "notes": ["Our DFT code projects the states on free atoms' orbitals, made orthogonal by Löwdin's method, and our own script averages over energy, so counts and shares are approximate.", "A shell's centre is the mean energy of the middle 80% of its filled states, over all its element's atoms, and its marks are the means around their 10% and 90% points. Its count includes its share of the bonds, so a formally empty shell has one too.", "Energies are from the Fermi level, and states are counted down to −12 eV, or −17 for La 5d, In 5s and In 5p. A shell may have gaps between its marks, so its centre is a mean and needn't be a level. Weight in a distant band can pull a mark far out, and the centre too.", "Densities of states are of both spins, and are converged to about 5%, except beside narrow peaks and in dips. Those at the Fermi level are averaged over about 0.1 eV, so beside a steep edge they take in its tail.", "The rest of the states lies in shells that aren't named, such as most elements' outer s, or in no orbital, as between the atoms. Most metals' empty p shells aren't projected on, so their neighbours' counts and shares take in part of that weight.", "The empty d shell of Ca is projected on for the shares, and not for the counts.", "The d shells of Ca and La are wide enough to take in part of the neighbours' states, so their weight in the filled states and at the Fermi level can be too high.", "The f shell of La is empty in the free atom, so its count is mixed in from other states, and its weight in the filled states and at the Fermi level depends much on the projection.", "These states are calculated without spin–orbit coupling, which would split In 5p."], "structure": {"cell": {"a": 5.48, "c": 4.001}, "sites": [["Ca", "1a", 0, 0, 0], ["La", "1c", 0.5, 0.5, 0], ["In", "2e", 0, 0.5, 0.5]], "relaxed_in": "r²SCAN", "starting_structure": "a calculated one from the Alexandria database"}, "values": {"filled_shells": {"La 5d": {"electrons_per_atom": 2.3, "centre_eV": -1.87, "lower_mark_eV": -5.3, "upper_mark_eV": -0.2}, "La 4f": {"electrons_per_atom": 0.1, "centre_eV": -0.92, "lower_mark_eV": -3.2, "upper_mark_eV": -0.1}, "In 5s": {"electrons_per_atom": 1.4, "centre_eV": -5.34, "lower_mark_eV": -6.4, "upper_mark_eV": -3.1}, "In 5p": {"electrons_per_atom": 2.3, "centre_eV": -1.5, "lower_mark_eV": -3.9, "upper_mark_eV": -0.4}}, "states_at_the_fermi_level_per_eV_per_atom": 0.52, "mean_states_per_eV_per_atom_in_ranges_from_the_fermi_level": {"−1.5 to 0 eV": 0.67, "−0.3 to 0 eV": 0.69, "0 to 0.3 eV": 0.46, "0 to 1.5 eV": 0.92}, "shares_at_the_fermi_level_percent": {"In 5p": 38, "La 5d": 37, "Ca 3d": 13, "La 4f": 5, "In 5s": 4, "the rest": 4}, "states_at_the_fermi_level_per_eV_per_atom_of_its_element": {"Ca 3d": 0.27, "La 5d": 0.77, "La 4f": 0.096, "In 5s": 0.04, "In 5p": 0.39}}, "ground_state": {"method": "r²SCAN", "program": "our DFT code", "energy_above_hull_meV_per_atom": 19, "magnetic_order": "none"}, "notes_on_the_results": {"notes": ["Within 1.5 eV of the Fermi level the density of states, per eV and atom and averaged over about 0.1 eV, is highest (1.84) at +1.45 eV. Within 1.5 eV of the Fermi level it is lowest (0.44) at +0.10 eV.", "The remaining notes are on the crystal's structure and ground state.", "Another structure of this formula, one built by analogy with a form of CaCeIn₂, in space group Fm-3m, lies 12 meV per atom below the crystal."]}, "run_times": {"this_property": ["Our DFT code, r²SCAN single point with density of states, 2 runs (4 atoms, 441 k-points, 2,304-point k-mesh for the density of states): 32 to 33 s each on 4 vCPUs (Intel Xeon).", "Of these, the runs added for the analysis of the shells (methods run: r²SCAN) used 2.2 vCPU-minutes.", "Of these, the runs added for the analysis of the Fermi level (methods run: r²SCAN) used 2.1 vCPU-minutes.", "A calculation may also rest on runs that weren't added for it."]}}